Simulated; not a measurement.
{"formula": "Sc2In4O9", "space_group": "P-3c1", "property": "point defect", "of": {"defect": "Zr on Sc's site"}, "method": {"name": "HSE06 supercell at one k-point, with the atoms held where r²SCAN left them after a search in PBEsol, and corrected for its size", "program": "VASP 6.6.1, with our DFT code for the band gap and the permittivities, and pydefect 0.10.1 for the correction", "known_error": "Twenty donors' levels were 0.13 eV from measured ones on average, but the eight deeper than 0.1 eV were 0.3 off and the worst 1.2."}, "notes": ["Charges from +1 to −1 were calculated, in a supercell of 120 atoms whose images lie 10.9 Å apart. There, at one mean-value k-point, away from Γ, VASP relaxed ten defect structures with PBEsol, and then, with r²SCAN, the best at each charge that the defect held. A relaxation stops, often at its first step in the second functional, once it is predicted to gain under 4 meV more in the first or 8 meV in the second, and that gain is counted. One that runs out of steps may have up to 50 meV left. The size correction (after Kumagai and Oba) uses a static permittivity of 13.3 to 15.8 by axis.", "Only the nearest neighbours are listed, so longer bonds may be left out.", "The remaining notes are on the crystal's structure and ground state.", "The gap in r²SCAN is typically 20 to 30% too narrow, by our tests."], "caution": "Some of these results are doubtful; see the notes after them.", "structure": {"cell": {"a": 5.441, "c": 14.524}, "sites": [["Sc", "4c", 0, 0, 0.1448], ["In", "4d", "1/3", "2/3", 0.0233], ["In", "4d", "1/3", "2/3", 0.3096], ["O", "6f", 0.2903, 0, 0.25], ["O", "12g", 0.0359, 0.3604, 0.9161]], "relaxed_in": "r²SCAN", "starting_structure": "a calculated one from the Alexandria database"}, "values": {"host_band_gap_eV": 4.01, "stable_charges": [1, 0], "transition_levels": [{"charges": "+1/0", "above_valence_band_eV": 3.99, "below_conduction_band_eV": 0.02, "kind": "shallow donor"}]}, "ground_state": {"method": "r²SCAN", "program": "our DFT code", "energy_above_hull_meV_per_atom": 41, "magnetic_order": "none"}, "notes_on_the_results": {"notes": ["VASP then ran HSE06 on two of the defect's structures and on the perfect cell, with the atoms held. Those are the states that were stable in r²SCAN or might become so, with any other spin that lay lowest in PBEsol but that neither of the two could hold, and the hybrid hasn't tested any other charge. The valence-band top is the perfect cell's highest level, moved by r²SCAN's step from its k-point to the true top, and the gap of 4.0 eV is HSE06's by our DFT code.", "As the Fermi level rises through the gap, the defect's charge goes from +1 to 0. (+1/0) is shallow: no deeper state of its electron was found, and a hydrogen-like model with a calculated band mass of 0.32 free-electron masses binds it by roughly 0.022 eV. No negative state was found to be stable in the gap.", "Counting from the valence-band top, the study from r²SCAN's energies, in the same gap, has (+1/0) shallow, about 0.022 eV from the conduction-band bottom by a hydrogen-like model.", "At a charge of +1, it has 6 O at 2.04 to 2.19 Å, where Sc had 6 O at 2.07 to 2.20 Å.", "In HSE06 some of the charge is in a band at a charge of 0, so that state is left out.", "Where Zr has a partly filled d or f shell, its levels are less sure, since its structures and spins come from semilocal functionals, and a hybrid too can misplace such a shell. At a charge of −1 the extra electrons spread widely from each of the search's usual starting structures that settled in PBEsol, whose conduction band lies too low. So four distorted starting structures were relaxed again at a k-point where that band lies 0.85 eV higher. None gave a settled structure with those electrons localised in the gap. A DX centre isn't ruled out.", "These further numbers aren't settled. A state at a charge of 0 isn't counted, since some of the charge is in a band. If it is counted, then by HSE06's own states, at +1 and 0, (+1/0) lies 0.36 eV inside the conduction band. The energy of so spread an electron depends on the cell. At its one k-point, the perfect crystal's lowest empty level lies 0.58 eV above the conduction-band bottom, and the electron gains up to 0.09 eV by exchange with itself.", "A shallow level's depth isn't the hybrid's own, since the model takes its mass and permittivity from the study in r²SCAN. HSE06 often makes so wide a gap too narrow, by a few tenths of an eV or, in the widest, by over 2 eV, so levels may lie further from one edge or both than is given, and one just inside the true gap may be missed."]}, "run_times": {"this_property": ["Our DFT code, r²SCAN single point (30 atoms, 36 k-points): 14 s on 4 vCPUs (Intel Xeon).", "Our DFT code, HSE06 single point with band energies (30 atoms, 36 k-points, bands at 2 k-points): 3.5 min on 16 vCPUs (Intel Xeon).", "Our DFT code, r²SCAN single point with band energies (30 atoms, 54 k-points, bands at 4 k-points): 11 s on 4 vCPUs (Intel Xeon 6975P-C).", "Our DFT code, r²SCAN DFPT Γ-point phonons, permittivity and Born charges with their ground state (30 atoms, 36 k-points, further k-points of its own for the field's response): 2.0 min on 16 vCPUs (Intel Xeon).", "pydefect, finite-size charge corrections, 13 runs: 2 to 4 s each on 4 vCPUs, summing to 31 s.", "Its runs, timed or not, include those on the perfect crystal, and the semilocal search for the defect's structures."]}}